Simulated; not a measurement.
{"formula": "CsIO4", "space_group": "Pnma", "property": "spin–orbit splittings at the band edges", "method": {"name": "r²SCAN with spin–orbit coupling", "program": "dft", "known_error": "In our tests on 11 semiconductors with no atom heavier than tellurium, r²SCAN's split-off energies were typically 5% under the measured ones (in Carrier and Wei, arXiv:cond-mat/0403409), while its gaps are usually too narrow, and its spin splittings have had only one test against measurement (Sakano et al., arXiv:1205.3005)."}, "notes": ["The bands, and so the gap, were made self-consistent with spin–orbit coupling, with no atom moved.", "The crystal has an inversion, which with time reversal keeps every level twofold, so no band's spins are split.", "Coordinates of k are in the reciprocal axes of the conventional cell.", "The remaining notes are on the crystal's structure and ground state.", "The gap in r²SCAN is typically 20 to 30% too narrow, by our tests."], "structure": {"cell": {"a": 5.821, "b": 6.063, "c": 14.426}, "sites": [["Cs", "4c", 0.0214, 0.25, 0.1298], ["I", "4c", 0.4592, 0.25, 0.8835], ["O", "4c", 0.1359, 0.25, 0.5162], ["O", "4c", 0.1646, 0.25, 0.9164], ["O", "8d", 0.0171, 0.0107, 0.6834]], "relaxed_in": "r²SCAN", "starting_structure": "a measured one from the Crystallography Open Database"}, "values": {"r²SCAN_gap_without_the_coupling_eV": 3.36, "r²SCAN_gap_with_the_coupling_eV": 3.36, "valence_top_at": "near k = (0.25, 0, 0)", "conduction_bottom_at": "Γ", "valence_spin_splitting_meV": 0, "valence_spin_splitting_coefficient_α_eV_Å": 0, "conduction_spin_splitting_meV": 0, "conduction_spin_splitting_coefficient_α_eV_Å": 0}, "ground_state": {"method": "r²SCAN", "program": "dft", "energy_above_hull_meV_per_atom": 108, "magnetic_order": "none"}, "notes_on_the_results": {"notes": ["Without the coupling, neither edge is a threefold level that lies clear of the other bands, so no split-off energy is given."]}, "run_times": {"this_property": ["r²SCAN+SOC single point with band energies (24 atoms, 18 k-points, with a search for the band edges over many further k-points): 28 s on 16 vCPUs (AMD EPYC)."]}}